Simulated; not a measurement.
{"material": "amorphous SiO₂/largely crystalline HfO₂ with an oxide layer of 50% Sr and 50% Ti", "family": "dipole layers between amorphous silica and largely crystalline hafnia", "design": {"dopant": "Sr", "codopant": "Ti", "share": 50}, "added_cations_1e14_per_cm2": {"Sr": 3.63, "Ti": 3.63}, "method": "Learned potentials made this structure. NEP89 quenched the two films, and PET-MAD relaxed them, and then, with every mass set to 25 u, melted the middle of the stack at 5000 K, held it at 3200 K for 4.5 ps, cooled it to 1400 K in 9 ps and then to 100 K, and relaxed it. r²SCAN at 500 eV (PAW, Γ point, dipole correction) then relaxed it for up to 12 steps, towards 0.12 eV/Å. Atoms tagged 0 stayed where the potentials put them, and those tagged 2 moved as one body. The undoped stacks' and crystalline oxides' values were calculated beforehand in the DFT code, with the same PAW files. A threshold shift is the vacuum step of a blank, which is the same stack with a layer of HfO₂, less this stack's.", "check_against_measurements": "This method missed its check: for six elements, differences between mean shifts were 0.32 V off, where 0.25 was allowed and predicting no change gives 0.44. That supports a large change's direction, and not its size. The other quantities are unchecked. Measured with Sr alone, in other stacks: the most negative of five caps of unknown dose (Kirsch et al., Applied Physics Letters, 2008), whose shifts were 0.25 to 0.6 V in size (Sivasubramani et al., VLSI Symposium 2007). Measured with Ti alone, in other stacks: about +0.25 V for 1 nm of its oxide (Maeng et al., Applied Physics Letters 96, 082905, 2010).", "limits": "There is no silicon channel, gate metal or fixed charge, and the layer was put at the interface by hand. The potentials have no explicit long-range electrostatics. PET-MAD's energies favour large dipoles more than r²SCAN's do, so it probably exaggerates differences between layers. The slab's free faces can set its gap. The melt's height is fixed by an assumed volume for each oxide, which the added thickness mostly repeats.", "note": "This is one small glass. Its step scatters from glass to glass by 0.6 to 1.2 V, depending on the layer, so only the mean of many is a prediction. A state's shares are as the DFT code divides it among the atoms, and another division would give other shares.", "zero_of_the_shifts": "The blank only adds HfO₂ to HfO₂, which should shift nothing, yet its vacuum step lies 0.26 ± 0.05 V from that of the stack with no layer, for an unknown cause. So the zero of these shifts is unsure by about that much, and those from the blank were mostly more negative than the measured ones.", "threshold_shift_of_all_cells_V": {"mean": -0.597, "standard_error": 0.075, "cells": 128, "mean_from_the_stack_with_no_layer": -0.332}, "r2SCAN": {"vacuum_step_hafnia_less_silica_eV": -1.738, "slab_gap_eV": 3.879, "highest_filled_state_shares": {"O": 0.96, "Si": 0.01, "Hf": 0.01, "Sr": 0.01, "Ti": 0.01}, "lowest_empty_state_shares": {"O": 0.24, "Si": 0.0, "Hf": 0.06, "Sr": 0.01, "Ti": 0.7}, "threshold_shift_V": 0.399, "largest_force_left_eV_per_angstrom": 0.108, "dopants": {"Sr": {"effective_coordination_number": 5.31, "oxygen_bond_angstrom": 2.574, "share_of_its_oxygens_on_Si": 0.29, "share_of_its_oxygens_on_Hf": 0.59}, "Ti": {"effective_coordination_number": 4.03, "oxygen_bond_angstrom": 1.831, "share_of_its_oxygens_on_Si": 0.4, "share_of_its_oxygens_on_Hf": 0.33}}, "Si_O_Si_bridges": 44, "oxygens_on_one_Si": 8, "O_O_bonds": 0}, "structure_from_the_learned_potentials": {"cell_angstrom": [10.5, 10.5, 29.0], "elements": "O Si O O O O Si O O O Si O O O Si O O Si O Si O Si O O O Si O Si Si O Si Si O O O O Si O O O O O Si O O O O O Si Si Si Si O O O O O O O O Si O O Si Si Si O O Si O Si O Hf O O O Hf Hf Hf O O O Hf Hf O O O Hf Hf O O Hf O O O O Hf O O Hf Hf Hf O O O O O O Hf O Hf O O O O O Hf O Hf Hf O Hf O Hf O O O O O O Hf O Hf O O O O O Hf Hf O O O O O O O Sr Sr Ti O Ti O O O Ti Ti O Sr O O O O Sr", "tags": "10101111011001011011101010001011110111000010000100101010010000010110110022222221112212211212111112211222112221112121212121212121221122121211121111111111111111111111", "positions_angstrom": [[7.84, 3.21, 13.687], [9.276, 6.598, 8.781], [0.144, 2.595, 11.032], [2.996, 5.014, 5.064], [7.246, 1.805, 11.306], [7.615, 7.986, 12.181], [0.632, 5.826, 12.168], [5.454, 9.249, 12.834], [1.563, 6.036, 6.795], [8.449, 6.226, 10.131], [0.245, 1.385, 12.097], [9.256, 2.443, 7.348], [2.486, 1.594, 8.788], [1.567, 1.507, 13.092], [8.118, 1.306, 7.237], [6.665, 9.86, 10.503], [5.354, 7.502, 10.986], [5.619, 5.34, 8.335], [3.092, 0.423, 11.289], [3.525, 0.665, 9.765], [0.429, 10.49, 11.33], [3.418, 9.474, 7.318], [10.105, 8.954, 13.73], [8.483, 7.932, 8.262], [6.87, 0.84, 13.782], [4.455, 5.193, 5.766], [5.246, 6.572, 5.404], [1.819, 4.564, 6.131], [5.545, 10.368, 14.046], [4.248, 5.209, 7.424], [2.797, 0.41, 12.899], [1.04, 3.683, 10.233], [0.582, 5.182, 10.673], [2.552, 3.579, 10.973], [0.328, 7.123, 8.727], [6.74, 5.54, 12.122], [6.286, 8.693, 11.563], [1.55, 4.815, 13.072], [0.644, 3.569, 8.635], [4.739, 2.2, 7.481], [10.146, 8.079, 6.353], [4.772, 8.794, 6.742], [8.747, 7.036, 11.504], [6.522, 4.073, 7.816], [7.016, 1.912, 6.203], [3.622, 9.763, 8.92], [6.17, 6.789, 7.862], [5.015, 1.314, 9.934], [5.922, 2.996, 6.724], [5.887, 7.631, 6.489], [6.582, 0.946, 10.066], [8.675, 8.676, 6.837], [3.69, 3.539, 13.683], [8.685, 10.321, 6.886], [9.344, 1.339, 12.93], [0.257, 4.085, 6.028], [2.465, 3.141, 6.652], [1.469, 7.19, 12.316], [2.119, 8.528, 7.171], [7.323, 1.287, 8.652], [10.026, 3.853, 7.481], [3.101, 0.407, 6.585], [5.366, 3.873, 5.464], [5.399, 5.898, 11.314], [0.922, 7.451, 7.234], [7.792, 1.828, 12.838], [3.991, 5.547, 12.108], [9.201, 5.213, 7.882], [2.982, 4.248, 12.44], [5.339, 5.154, 9.888], [3.167, 1.871, 7.333], [7.318, 8.254, 5.999], [9.515, 2.427, 22.407], [8.161, 9.431, 23.867], [2.91, 5.927, 23.877], [8.16, 5.926, 23.869], [9.528, 5.926, 22.4], [6.859, 4.174, 23.506], [9.528, 9.428, 22.398], [6.742, 5.73, 19.315], [3.982, 2.284, 20.196], [1.419, 3.892, 18.138], [1.613, 7.676, 23.507], [6.865, 7.677, 23.498], [9.106, 5.933, 20.306], [8.102, 0.691, 21.917], [5.71, 2.429, 23.935], [0.03, 2.528, 18.633], [7.884, 7.561, 19.687], [2.852, 4.169, 21.926], [9.232, 7.8, 18.236], [1.606, 0.679, 23.514], [9.058, 3.911, 18.115], [3.992, 9.481, 20.307], [5.959, 3.01, 16.609], [6.701, 2.596, 19.604], [5.245, 9.433, 18.624], [0.458, 2.427, 23.936], [5.381, 4.174, 22.122], [5.095, 2.252, 18.306], [2.62, 4.188, 19.727], [4.276, 5.927, 22.404], [0.132, 4.174, 22.124], [5.72, 5.932, 23.927], [2.22, 9.422, 13.262], [9.216, 2.438, 20.306], [2.864, 7.679, 21.923], [5.38, 0.681, 22.122], [4.264, 2.428, 22.414], [1.457, 2.423, 20.154], [2.608, 0.692, 19.834], [4.057, 6.04, 20.234], [5.721, 9.425, 23.928], [4.282, 4.174, 18.52], [5.391, 7.678, 22.11], [9.12, 0.824, 18.303], [6.859, 0.68, 23.506], [3.899, 0.541, 18.256], [4.275, 9.429, 22.406], [10.262, 9.606, 18.457], [2.902, 2.43, 23.895], [2.617, 7.637, 19.884], [8.103, 4.168, 21.918], [8.012, 4.217, 19.798], [0.469, 5.93, 23.931], [9.208, 9.522, 20.221], [2.909, 9.43, 23.878], [5.884, 5.041, 14.541], [0.132, 0.681, 22.123], [2.851, 0.691, 21.928], [4.967, 6.132, 18.274], [6.388, 7.793, 17.996], [1.607, 4.174, 23.513], [8.152, 2.429, 23.886], [5.755, 9.575, 15.405], [0.143, 7.678, 22.114], [0.175, 2.31, 16.397], [8.115, 7.679, 21.913], [7.754, 0.724, 19.8], [4.517, 3.954, 15.546], [6.712, 9.361, 20.022], [0.468, 9.424, 23.93], [1.241, 0.814, 18.193], [4.223, 5.732, 16.408], [9.995, 9.472, 16.43], [1.449, 7.555, 15.634], [3.826, 7.839, 18.281], [7.805, 8.173, 15.886], [3.4, 7.31, 14.135], [0.527, 8.875, 12.205], [9.866, 8.094, 11.051], [1.803, 1.54, 16.482], [1.432, 9.26, 19.586], [8.368, 5.94, 15.107], [1.578, 6.04, 19.482], [0.794, 9.122, 15.189], [7.483, 5.066, 13.84], [4.151, 0.703, 13.767], [8.188, 2.116, 16.165], [3.322, 2.546, 16.467], [9.52, 6.003, 12.562], [1.959, 0.004, 15.614], [6.431, 0.567, 18.156], [0.158, 5.804, 17.289]]}, "structure_after_r2SCAN": {"cell_angstrom": [10.5, 10.5, 29.0], "elements": "O Si O O O O Si O O O Si O O O Si O O Si O Si O Si O O O Si O Si Si O Si Si O O O O Si O O O O O Si O O O O O Si Si Si Si O O O O O O O O Si O O Si Si Si O O Si O Si O Hf O O O Hf Hf Hf O O O Hf Hf O O O Hf Hf O O Hf O O O O Hf O O Hf Hf Hf O O O O O O Hf O Hf O O O O O Hf O Hf Hf O Hf O Hf O O O O O O Hf O Hf O O O O O Hf Hf O O O O O O O Sr Sr Ti O Ti O O O Ti Ti O Sr O O O O Sr", "tags": "10101111011001011011101010001011110111000010000100101010010000010110110022222221112212211212111112211222112221112121212121212121221122121211121111111111111111111111", "positions_angstrom": [[7.245, 3.143, 13.678], [9.276, 6.598, 8.781], [-0.118, 2.801, 11.057], [2.996, 5.014, 5.064], [7.111, 1.641, 11.311], [7.418, 8.006, 12.048], [0.516, 5.976, 12.103], [5.246, 9.497, 12.356], [1.563, 6.036, 6.795], [8.388, 6.228, 10.109], [-0.019, 1.56, 12.086], [9.256, 2.443, 7.348], [2.486, 1.594, 8.788], [1.341, 1.682, 13.015], [8.118, 1.306, 7.237], [6.65, 9.756, 10.176], [5.22, 7.497, 10.776], [5.619, 5.34, 8.335], [2.864, 0.501, 11.214], [3.468, 0.664, 9.751], [0.133, 10.688, 11.274], [3.418, 9.474, 7.318], [9.727, 9.1, 13.475], [8.483, 7.932, 8.262], [6.635, 0.697, 13.801], [4.455, 5.193, 5.766], [5.246, 6.572, 5.404], [1.819, 4.564, 6.131], [5.206, 10.317, 13.751], [4.248, 5.209, 7.424], [2.53, 0.554, 12.804], [0.879, 3.775, 10.228], [0.494, 5.306, 10.62], [2.381, 3.611, 10.903], [0.328, 7.123, 8.727], [6.444, 5.586, 12.19], [6.156, 8.703, 11.294], [1.425, 4.952, 13.015], [0.644, 3.569, 8.635], [4.739, 2.2, 7.481], [10.146, 8.079, 6.353], [4.772, 8.794, 6.742], [8.643, 7.13, 11.437], [6.522, 4.073, 7.816], [7.016, 1.912, 6.203], [3.622, 9.763, 8.92], [6.17, 6.789, 7.862], [4.96, 1.276, 9.952], [5.922, 2.996, 6.724], [5.887, 7.631, 6.489], [6.52, 0.875, 9.988], [8.675, 8.676, 6.837], [3.518, 3.52, 13.463], [8.685, 10.321, 6.886], [9.125, 1.532, 13.002], [0.257, 4.085, 6.028], [2.465, 3.141, 6.652], [1.316, 7.357, 12.254], [2.119, 8.528, 7.171], [7.323, 1.287, 8.652], [10.026, 3.853, 7.481], [3.101, 0.407, 6.585], [5.366, 3.873, 5.464], [5.198, 5.938, 11.235], [0.922, 7.451, 7.234], [7.524, 1.766, 12.858], [3.769, 5.639, 11.968], [9.201, 5.213, 7.882], [2.804, 4.345, 12.308], [5.287, 5.094, 9.871], [3.167, 1.871, 7.333], [7.318, 8.254, 5.999], [8.304, 2.485, 22.185], [6.949, 9.489, 23.645], [1.698, 5.984, 23.655], [6.948, 5.984, 23.647], [8.316, 5.984, 22.178], [5.647, 4.232, 23.284], [8.316, 9.486, 22.176], [5.636, 5.77, 19.075], [2.828, 2.345, 19.954], [0.492, 3.752, 17.855], [0.402, 7.734, 23.285], [5.653, 7.735, 23.276], [7.943, 5.998, 20.107], [6.89, 0.749, 21.695], [4.499, 2.487, 23.713], [-1.057, 2.554, 18.462], [6.76, 7.624, 19.486], [1.64, 4.227, 21.704], [8.115, 7.844, 18.039], [0.394, 0.737, 23.292], [8.06, 3.99, 17.934], [2.806, 9.54, 20.089], [5.107, 3.058, 16.517], [5.585, 2.647, 19.381], [4.113, 9.486, 18.461], [-0.754, 2.485, 23.714], [4.169, 4.232, 21.9], [3.981, 2.304, 18.06], [1.549, 4.215, 19.5], [3.064, 5.985, 22.182], [-1.08, 4.232, 21.902], [4.508, 5.99, 23.705], [1.934, 9.601, 13.193], [8.066, 2.475, 20.09], [1.653, 7.737, 21.701], [4.168, 0.739, 21.9], [3.052, 2.486, 22.192], [0.302, 2.488, 19.992], [1.468, 0.736, 19.618], [2.895, 6.083, 20.028], [4.51, 9.483, 23.706], [3.24, 4.246, 18.318], [4.179, 7.736, 21.888], [8.021, 0.865, 18.095], [5.647, 0.738, 23.284], [2.753, 0.605, 18.025], [3.064, 9.486, 22.184], [9.143, 9.635, 18.257], [1.69, 2.488, 23.673], [1.459, 7.646, 19.644], [6.891, 4.226, 21.696], [6.91, 4.268, 19.558], [-0.743, 5.988, 23.709], [8.039, 9.561, 19.998], [1.698, 9.488, 23.656], [5.417, 5.204, 14.706], [-1.08, 0.739, 21.901], [1.639, 0.748, 21.706], [3.885, 6.196, 18.086], [5.288, 7.869, 17.827], [0.395, 4.232, 23.291], [6.94, 2.487, 23.664], [5.091, 9.276, 14.954], [-1.069, 7.736, 21.892], [-0.802, 2.349, 16.176], [6.904, 7.737, 21.691], [6.608, 0.788, 19.58], [3.822, 4.029, 15.379], [5.543, 9.442, 19.855], [-0.744, 9.482, 23.708], [0.124, 0.849, 18.02], [3.348, 5.819, 16.164], [9.023, 9.444, 16.225], [0.718, 7.686, 15.559], [2.716, 7.888, 18.077], [6.928, 7.946, 15.806], [2.884, 7.56, 14.278], [0.33, 9.04, 12.078], [9.71, 8.207, 10.906], [0.87, 1.722, 16.388], [0.281, 9.267, 19.376], [8.013, 5.891, 15.012], [0.479, 6.031, 19.146], [-0.016, 9.221, 15.144], [6.951, 5.007, 13.884], [3.911, 0.809, 13.642], [7.228, 2.017, 16.026], [2.493, 2.679, 16.237], [9.434, 6.164, 12.52], [1.056, 0.186, 15.526], [5.297, 0.595, 17.936], [-0.725, 5.717, 16.848]]}, "run_times": ["melt and quench of 2 cells with the learned potential PET-MAD, 64 runs (164 atoms): 2,207 to 5,026 s each on 4 vCPUs (AMD EPYC, Intel Xeon).", "r²SCAN relaxation, 128 runs (164 atoms): 118 to 1,129 s each on 16 vCPUs (AMD EPYC, Intel Xeon).", "HSE06 single point, 4 runs (164 atoms): 443 to 894 s each on 16 vCPUs (AMD EPYC, Intel Xeon)."]}